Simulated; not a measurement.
{"formula": "SrAuIn", "space_group": "Pnma", "property": "orbital make-up of the electronic states", "method": {"name": "r²SCAN, with Löwdin's projections of the states", "program": "our DFT code", "known_error": "In our tests on 61 crystals, our DFT code and VASP agreed within 0.05 eV on a centre and 1 point on a share nine times in ten, but another choice of orbitals often changes a share by 10 to 60% of itself, and typically moves a centre by 0.1 eV, or by 0.3 for an early metal's d and 0.7 for a metal's p."}, "notes": ["Our DFT code projects the states on free atoms' orbitals, made orthogonal by Löwdin's method, and our own script averages over energy, so counts and shares are approximate.", "A shell's centre is the mean energy of the middle 80% of its filled states, over all its element's atoms, and its marks are the means around their 10% and 90% points. Its count includes its share of the bonds, so a formally empty shell has one too.", "Energies are from the Fermi level, and states are counted down to −12 eV, or −17 for In 5s and In 5p. A shell may have gaps between its marks, so its centre is a mean and needn't be a level. Weight in a distant band can pull a mark far out, and the centre too.", "Densities of states are of both spins, and are converged to about 5%, except beside narrow peaks and in dips. Those at the Fermi level are averaged over about 0.1 eV, so beside a steep edge they take in its tail.", "The rest of the states lies in shells that aren't named, such as most elements' outer s, or in no orbital, as between the atoms. Most metals' empty p shells aren't projected on, so their neighbours' counts and shares take in part of that weight.", "The empty d shell of Sr is projected on for the shares, and not for the counts.", "The d shell of Sr is wide enough to take in part of the neighbours' states, so its weight at the Fermi level can be too high.", "These states are calculated without spin–orbit coupling, which would split Au 5d and In 5p."], "structure": {"cell": {"a": 7.728, "b": 4.798, "c": 8.504}, "sites": [["Sr", "4c", 0.0256, 0.25, 0.1831], ["Au", "4c", 0.2834, 0.25, 0.884], ["In", "4c", 0.1548, 0.25, 0.5663]], "relaxed_in": "r²SCAN", "starting_structure": "a calculated one from the Materials Project"}, "values": {"filled_shells": {"Au 5d": {"electrons_per_atom": 9.7, "centre_eV": -4.78, "lower_mark_eV": -5.3, "upper_mark_eV": -4.2}, "In 5s": {"electrons_per_atom": 1.5, "centre_eV": -5.45, "lower_mark_eV": -7.7, "upper_mark_eV": -1.8}, "In 5p": {"electrons_per_atom": 2.7, "centre_eV": -2.3, "lower_mark_eV": -5.5, "upper_mark_eV": -0.3}}, "states_at_the_fermi_level_per_eV_per_atom": 0.4, "mean_states_per_eV_per_atom_in_ranges_from_the_fermi_level": {"−1.5 to 0 eV": 0.45, "−0.3 to 0 eV": 0.42, "0 to 0.3 eV": 0.41, "0 to 1.5 eV": 0.41}, "shares_at_the_fermi_level_percent": {"In 5p": 48, "Sr 4d": 30, "Au 5d": 5, "In 5s": 4, "the rest": 14}, "states_at_the_fermi_level_per_eV_per_atom_of_its_element": {"Sr 4d": 0.35, "Au 5d": 0.056, "In 5s": 0.044, "In 5p": 0.57}}, "ground_state": {"method": "r²SCAN", "program": "our DFT code", "energy_above_hull_meV_per_atom": 0, "magnetic_order": "none"}, "notes_on_the_results": {"notes": ["Within 1.5 eV of the Fermi level the density of states, per eV and atom and averaged over about 0.1 eV, is highest (0.61) at −0.80 eV. Within 1.5 eV of the Fermi level it is lowest (0.29) at the lower end of that range."]}, "run_times": {"this_property": ["Our DFT code, r²SCAN single point with density of states, 2 runs (12 atoms, 160 k-points, 1,008-point k-mesh for the density of states): 37 s each on 16 vCPUs (AMD EPYC).", "Of these, the runs added for the analysis of the shells (methods run: r²SCAN) used 9.9 vCPU-minutes.", "Of these, the runs added for the analysis of the Fermi level (methods run: r²SCAN) used 9.9 vCPU-minutes.", "A calculation may also rest on runs that weren't added for it."]}}